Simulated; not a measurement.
{"formula": "Sn4Te3Se", "space_group": "P2/c", "property": "orbital make-up of the electronic states", "method": {"name": "r²SCAN+rVV10, with Löwdin's projections of the states", "program": "our DFT code", "known_error": "In our tests on 61 crystals, our DFT code and VASP agreed within 0.05 eV on a centre and 1 point on a share nine times in ten, but another choice of orbitals often changes a share by 10 to 60% of itself, and typically moves a centre by 0.1 eV, or by 0.3 for an early metal's d and 0.7 for a metal's p."}, "notes": ["Our DFT code projects the states on free atoms' orbitals, made orthogonal by Löwdin's method, and our own script averages over energy, so counts and shares are approximate.", "A shell's centre is the mean energy of the middle 80% of its filled states, over all its element's atoms, and its marks are the means around their 10% and 90% points. Its count includes its share of the bonds, so a formally empty shell has one too.", "Energies are from the Fermi level, and states are counted down to −17 eV. A shell may have gaps between its marks, so its centre is a mean and needn't be a level. Weight in a distant band can pull a mark far out, and the centre too.", "Densities of states are of both spins, and are converged to about 5%, except beside narrow peaks and in dips. Those at the Fermi level are averaged over about 0.1 eV, so beside a steep edge they take in its tail.", "The rest of the states lies in shells that aren't named, such as most elements' outer s, or in no orbital, as between the atoms.", "These states are calculated without spin–orbit coupling, which would split Se 4p, Sn 5p and Te 5p.", "The remaining notes are on the crystal's structure and ground state.", "The ground state's two gaps alone don't show whether spin–orbit coupling has inverted the bands."], "caution": "The crystal's structure or ground state is in some doubt; see the notes after the results.", "structure": {"cell": {"a": 7.641, "b": 8.833, "c": 7.654, "beta": 109.51}, "sites": [["Sn", "4g", 0.2555, 0.1334, 0.008], ["Sn", "4g", 0.2619, 0.3794, 0.4971], ["Te", "2e", 0, 0.1257, 0.25], ["Te", "2e", 0, 0.6247, 0.25], ["Te", "2f", 0.5, 0.875, 0.25], ["Se", "2f", 0.5, 0.3741, 0.25]], "relaxed_in": "r²SCAN+rVV10", "starting_structure": "a calculated one from the Alexandria database"}, "values": {"filled_shells": {"Sn 5s": {"electrons_per_atom": 1.9, "centre_eV": -6.66, "lower_mark_eV": -9.6, "upper_mark_eV": -1.4}, "Sn 5p": {"electrons_per_atom": 1.9, "centre_eV": null, "lower_mark_eV": null, "upper_mark_eV": -1.6}, "Te 5s": {"electrons_per_atom": 1.8, "centre_eV": -11.87, "lower_mark_eV": -12.7, "upper_mark_eV": -7.8}, "Te 5p": {"electrons_per_atom": 4.3, "centre_eV": -3.39, "lower_mark_eV": -7.0, "upper_mark_eV": -1.3}, "Se 4p": {"electrons_per_atom": 4.5, "centre_eV": -3.62, "lower_mark_eV": -6.8, "upper_mark_eV": -1.6}}, "states_at_the_fermi_level_per_eV_per_atom": 0.004, "mean_states_per_eV_per_atom_in_ranges_from_the_fermi_level": {"−1.5 to 0 eV": 0.32, "−0.3 to 0 eV": 0.006, "0 to 0.3 eV": 0.051, "0 to 1.5 eV": 0.5}, "shares_at_the_fermi_level_percent": {"Sn 5p": 65, "Te 5s": 11, "Te 5p": 8, "Sn 5s": 4, "Se 4p": 2, "the rest": 9}, "states_at_the_fermi_level_per_eV_per_atom_of_its_element": {"Sn 5s": 0.0, "Sn 5p": 0.005, "Te 5s": 0.001, "Te 5p": 0.001, "Se 4p": 0.001}}, "ground_state": {"method": "r²SCAN+rVV10", "program": "our DFT code", "energy_above_hull_meV_per_atom": 22, "magnetic_order": "none"}, "notes_on_the_results": {"notes": ["Part of Sn 5p lies far down, among the s bands, which pull its lower mark down to −11.5 eV, and can pull its centre too, which comes out at −4.36 eV, so neither is given as a value.", "Within 1.5 eV of the Fermi level the density of states, per eV and atom and averaged over about 0.1 eV, is highest (0.75) at +0.90 eV. Within 1.5 eV of the Fermi level it is lowest (0.002) at −0.05 eV.", "The remaining notes are on the crystal's structure and ground state.", "Learned potentials relaxed some other structures of this formula and put them higher, and DFT didn't calculate them, so one may still be lower.", "The ground state's bands, in r²SCAN+rVV10, touch or overlap only slightly, and that functional can close a real gap."]}, "run_times": {"this_property": ["Our DFT code, r²SCAN+rVV10 single point with density of states (16 atoms, 4×4×4 k-mesh, 648-point k-mesh for the density of states): 78 s on 16 vCPUs (AMD EPYC)."]}}